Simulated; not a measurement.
{"formula": "CuGaTeS", "space_group": "I2_12_12_1", "property": "spin–orbit splittings at the band edges", "method": {"name": "r²SCAN with spin–orbit coupling", "program": "dft", "known_error": "In our tests on 11 semiconductors with no atom heavier than tellurium, r²SCAN's split-off energies were typically 5% under the measured ones (in Carrier and Wei, arXiv:cond-mat/0403409), while its gaps are usually too narrow, and its spin splittings have had only one test against measurement (Sakano et al., arXiv:1205.3005)."}, "notes": ["The bands, and so the gap, were made self-consistent with spin–orbit coupling, with no atom moved.", "The remaining notes are on the crystal's structure and ground state.", "r²SCAN puts Cu's and Ag's filled d levels too high, so such a compound's gap is typically 0.6 to 1.1 eV too narrow, and can close."], "caution": "Some of these results are doubtful; see the notes after them.", "values": {"r²SCAN_gap_without_the_coupling_eV": 0.68, "r²SCAN_gap_with_the_coupling_eV": 0.59, "valence_top_at": "Γ", "conduction_bottom_at": "Γ", "valence_split_off_energy_eV": 0.28, "valence_spin_splitting_meV": 0, "valence_spin_splitting_coefficient_α_eV_Å": 0.12, "conduction_spin_splitting_meV": 0, "conduction_spin_splitting_coefficient_α_eV_Å": 0.09}, "structure": {"cell": {"a": 5.652, "b": 5.713, "c": 11.261}, "sites": [["Cu", "4c", 0, 0.25, 0.0992], ["Ga", "4c", 0, 0.25, 0.6142], ["Te", "4a", 0.2303, 0, 0.25], ["S", "4b", 0.25, 0.5079, 0]], "relaxed_in": "r²SCAN", "starting_structure": "a calculated one from the Open Quantum Materials Database"}, "ground_state": {"method": "r²SCAN", "program": "dft", "energy_above_hull_meV_per_atom": 66, "magnetic_order": "none"}, "notes_on_the_results": {"notes": ["r²SCAN's gap with the coupling, 0.59 eV, is well under HSE06's with spin–orbit coupling, 1.18, which can make the spin splittings many times too large.", "Without the coupling, the valence edge at Γ has three levels within 105 meV. With it, the second pair of levels there lies 111 meV lower than the first, and the third 345 meV lower. That fits one threefold level which the crystal field has split, with a split-off energy of 278 meV, though the levels' orbitals weren't examined.", "Without the coupling, the conduction edge isn't a threefold level that lies clear of the other bands, so it gets no split-off energy.", "Spins at the valence edge: the band's two branches lie within 1 meV of each other. Near Γ they part by 2αk, with a linear coefficient α of 0.12 eV Å along [0 0 1], 0.10 along [1 0 0], and 0.06 at right angles to both. The spins point towards the point or away from it, in a radial pattern, one way where k lies along [0 0 1] and the other way where it lies across that. Their component along any one axis makes up at most 82% of their squared length, with each direction of k weighted by its splitting squared. But the spin–orbit field that splits the branches keeps less to one axis than the spins do, since they follow it more fully along some axes than along others. The field's share, which is the largest α² over the sum of α² along α's three principal axes, is 52%, and counts as the overall share. Rashba's pattern makes up 0% of the spins' squared length, with the same weights.", "Spins at the conduction edge: the band's two branches lie within 1 meV of each other. Near Γ they part by 2αk, with a linear coefficient α of 0.09 eV Å along [0 0 1], 0.05 along [1 0 0], and next to nothing at right angles to both. The spins point towards the point or away from it, in a radial pattern, one way where k lies along [1 0 0] and the other way where it lies across that. Their component along any one axis makes up at most 72% of their squared length, with each direction of k weighted by its splitting squared. Rashba's pattern makes up 0% of the spins' squared length, with the same weights."]}, "run_times": {"this_property": ["r²SCAN+SOC single point with band energies (8 atoms, 75 k-points, with a search for the band edges over many further k-points): 31 s on 16 vCPUs (AMD EPYC)."]}}